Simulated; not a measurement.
{"material": "Pbca HfO₂(010) on Im-3m Mo(100)", "what": "A dielectric film's permittivity, and the inverse capacitance of its ideal interface, calculated in r²SCAN+rVV10", "check_against_measurements": "The interface capacitance from this method failed its check against measurements, so it is only an ideal, abrupt interface's and shouldn't be taken for a real device's. On six measured capacitors it did worse than guessing, being about 60 m²/F too low for two of amorphous Al₂O₃, for which sapphire stood in, and from 7 too low to 9 too high for the others. The permittivities were far better than guessing, but also missed the bars that were set beforehand: the static one through a few crystals with soft modes, and the electronic one narrowly.", "cell": {"method": "Both lattices are from r²SCAN+rVV10 in VASP, and the electrode is strained to fit the film. This is the pair's smallest fit, whose faces needn't be those that would grow. The learned potential PET-MAD, with D3's dispersion, relaxed 32 placings and chose the endings and how the two lie. r²SCAN+rVV10 in our DFT code then relaxed the stack to 0.01 eV/Å, within any symmetry that it nearly had, and with the electrode's last 3 Å held where that potential left it. The DFT runs have no spin. It wasn't searched for unstable modes, and nothing tests whether the two would react.", "film": {"bulk_lattice_lengths_A": [5.037, 9.968, 5.214], "atoms": 144, "thickness_between_outer_atoms_A": 29.2, "plane_at_the_interface_before_relaxing": "4 O"}, "electrode": {"bulk_lattice_lengths_A": [3.149, 3.149, 3.149], "atoms": 35, "thickness_between_outer_atoms_A": 9.0, "plane_at_the_interface_before_relaxing": "5 Mo", "strain_in_the_plane": "+4.7% and +1.2%"}, "shortest_distance_across": "2.11 Å, from the electrode's Mo to the film's O"}, "definitions": "The permittivity is along the film's normal. For a film of thickness t, 1/C per area is t/(ε ε₀) plus this one interface's inverse capacitance, and a capacitor's other interface adds its own. t counts from where the film would begin if all its atoms had the density of its middle, and each Å by which that plane is moved into the film adds 11.29/ε m²/F. A negative value only means that the film acts thinner than t. The added oxide thickness is the same quantity in Å of SiO₂. The electrode's imperfect screening is included. A small part of that, the Fermi level's rise within its bands, was worked out from its levels outside the program. Here t counts from 1.18 Å above the electrode's highest atom. Our DFT code's own output counts t from the input's dielectric_boundary, midway between the two sides, and lacks that small part, so it prints another value.", "with_relaxed_ions": {"method": "r²SCAN+rVV10, on 4×4 k-points with 0.15 eV of Gaussian smearing. A charged sheet over the film draws in 3×10¹² electrons per cm², and the values come from a straight line through the potential's change in the film. The ions relax in its field, at 0 K, with the film free along its normal and in shear but clamped in its plane. Constant forces cancel those that the first relaxation left.", "program": "Our DFT code (PAW, 500 eV)", "known_error": "The permittivity was a median of 4% from measurements at room temperature, on 39 crystals, but four of the five measured above 30 came out 18 to 110% too high. The inverse capacitance failed its check, and in trials on about 40 stacks a thicker film, a tighter relaxation or an electrode's finer k-mesh moved it by up to 0.8 m²/F, but for one that then fell into another structure.", "errors_from_the_lines_bend_and_any_leak_alone": {"permittivity": 0.04, "inverse_capacitance_m2_per_F": 0.01}, "static_permittivity": 22.6, "inverse_interface_capacitance_m2_per_F": -0.8, "added_oxide_thickness_A": -0.3}, "with_frozen_ions": {"method": "r²SCAN+rVV10, on 4×4 k-points with 0.15 eV of Gaussian smearing. A charged sheet over the film draws in 3×10¹² electrons per cm², and the values come from a straight line through the potential's change in the film. The ions are frozen.", "program": "Our DFT code (PAW, 500 eV)", "known_error": "The permittivity was 5% too high on average, against 36 measured crystals. This inverse capacitance wasn't compared with measurements. A k-mesh twice as fine moved it by up to 0.3 m²/F on ten electrodes. VASP repeated it within 0.5 on five of the six stacks that had a value in both codes.", "errors_from_the_lines_bend_and_any_leak_alone": {"permittivity": 0.002, "inverse_capacitance_m2_per_F": 0.02}, "electronic_permittivity": 4.88, "inverse_interface_capacitance_m2_per_F": -1.6, "added_oxide_thickness_A": -0.5}, "bulk_crystal": {"method": "The dielectric response of the film's bulk crystal in r²SCAN+rVV10, along the film's normal, at 0 K and in a fixed cell", "program": "our DFT code", "known_error": "Against measurements, the electronic value was 5% too high on average (41 crystals). The static one was a median of 5% off (43), but up to 60% too high where a mode is soft, and over three times too high in rutile.", "pressure_at_this_lattice_GPa": 1.1, "static_permittivity": 22.4, "electronic_permittivity": 4.88}, "structure": {"about": "As relaxed above. The first 144 atoms are the film's.", "cell_in_the_plane_A": [[5.037, 5.214], [-5.037, 5.214]], "symbols": "O O Hf Hf O O O O Hf Hf O O O O Hf Hf O O O O Hf Hf O O O O Hf Hf O O O O Hf Hf O O O O Hf Hf O O O O Hf Hf O O O O Hf Hf O O O O Hf Hf O O O O Hf Hf O O O O Hf Hf O O O O Hf Hf O O O O Hf Hf O O O O Hf Hf O O O O Hf Hf O O O O Hf Hf O O O O Hf Hf O O O O Hf Hf O O O O Hf Hf O O O O Hf Hf O O O O Hf Hf O O O O Hf Hf O O O O Hf Hf O O Mo Mo Mo Mo Mo Mo Mo Mo Mo Mo Mo Mo Mo Mo Mo Mo Mo Mo Mo Mo Mo Mo Mo Mo Mo Mo Mo Mo Mo Mo Mo Mo Mo Mo Mo", "positions_A": "-0.45 9.64 45.75; 2.07 3.39 45.75; -1.31 8.15 44.77; 1.21 4.87 44.77; -2.52 6.40 43.95; 0.00 1.41 43.95; 2.59 3.92 43.34; 0.07 9.11 43.34; 1.30 2.37 42.51; -1.22 5.44 42.51; 0.67 0.65 41.57; -1.85 7.16 41.57; 3.21 4.57 40.75; 0.69 3.24 40.75; -1.20 8.01 39.82; 1.31 5.02 39.82; 0.02 6.45 38.90; -2.50 6.58 38.90; 0.04 3.96 38.43; 2.56 3.85 38.43; 1.26 2.42 37.51; -1.26 5.39 37.51; -3.15 5.86 36.57; -0.63 7.17 36.57; 4.41 4.56 35.76; 1.89 3.25 35.76; -1.26 8.00 34.82; 1.26 5.03 34.82; -2.48 6.45 33.90; 0.04 1.36 33.90; 2.54 3.97 33.43; 0.02 9.06 33.43; 1.32 2.42 32.51; -1.20 5.39 32.51; -4.35 5.86 31.58; -1.83 7.17 31.58; 3.21 4.56 30.76; 0.69 3.25 30.76; -1.20 8.00 29.82; 1.32 5.03 29.82; 0.02 6.45 28.90; -2.50 6.57 28.90; 0.05 3.97 28.44; 2.56 3.84 28.44; 1.27 2.42 27.52; -1.25 5.39 27.52; -3.14 5.86 26.58; -0.62 7.17 26.58; 4.42 4.56 25.76; 1.90 3.25 25.76; -1.25 7.99 24.82; 1.27 5.03 24.83; -2.47 6.45 23.90; 0.05 1.36 23.91; 2.54 3.97 23.44; 0.02 9.06 23.44; 1.32 2.42 22.51; -1.19 5.38 22.50; 0.68 0.65 21.58; -1.82 7.17 21.59; 3.22 4.56 20.78; 0.71 3.24 20.75; -1.20 8.03 19.85; 1.36 5.04 19.83; 0.06 6.48 18.96; -2.48 6.56 18.96; 0.05 3.99 18.42; 2.57 3.84 18.43; 1.28 2.44 17.56; -1.26 5.42 17.68; -2.92 6.06 16.50; -0.52 7.04 16.54; -0.45 4.42 45.75; -2.97 3.39 45.75; -1.31 2.94 44.77; -3.83 4.87 44.77; 2.52 6.40 43.95; 0.00 6.62 43.95; -2.45 3.92 43.34; 0.07 3.89 43.34; 1.30 7.59 42.51; 3.82 5.44 42.51; 0.67 5.86 41.57; -1.85 1.95 41.57; -1.83 4.57 40.75; 0.69 8.45 40.75; -1.20 2.79 39.82; -3.72 5.02 39.82; 0.02 1.23 38.90; 2.54 6.58 38.90; 0.04 9.18 38.43; -2.48 3.85 38.43; 1.26 7.63 37.51; 3.78 5.39 37.51; 1.89 5.86 36.57; -0.63 1.95 36.57; -0.63 4.56 35.76; 1.89 8.46 35.76; -1.26 2.78 34.82; -3.77 5.03 34.82; 2.56 6.45 33.90; 0.04 6.57 33.90; -2.50 3.97 33.43; 0.02 3.84 33.43; 1.32 7.63 32.51; 3.83 5.39 32.51; 0.69 5.86 31.58; -1.83 1.95 31.58; -1.83 4.56 30.76; 0.69 8.46 30.76; -1.20 2.78 29.82; -3.72 5.03 29.82; 0.02 1.24 28.90; 2.54 6.57 28.90; 0.05 9.18 28.44; -2.47 3.84 28.44; 1.27 7.63 27.52; 3.79 5.39 27.52; 1.90 5.86 26.58; -0.62 1.95 26.58; -0.62 4.56 25.77; 1.90 8.46 25.77; -1.25 2.79 24.83; -3.76 5.03 24.83; 2.57 6.46 23.91; 0.05 6.57 23.90; -2.49 3.96 23.44; 0.03 3.84 23.44; 1.32 7.63 22.52; 3.84 5.40 22.54; 0.71 5.85 21.59; 3.21 7.17 21.57; -1.83 4.55 20.75; 0.68 8.47 20.78; -1.19 2.75 19.81; -3.74 5.02 19.84; 0.07 1.25 18.86; 2.59 6.54 18.89; 0.03 9.17 18.44; -2.49 3.84 18.42; 1.25 7.62 17.57; 3.82 5.31 17.30; 2.01 5.93 16.52; -0.55 1.89 16.53; 0.73 1.34 6.00; -3.31 4.47 7.28; 0.72 1.34 8.91; -3.31 4.47 10.43; 0.71 1.35 11.97; -3.33 4.36 13.54; 0.73 1.32 14.91; -1.29 5.51 6.00; -0.29 3.42 7.28; -1.29 5.51 8.91; -0.29 3.44 10.43; -1.31 5.51 11.96; -0.28 3.53 13.54; -1.37 5.69 14.91; -0.28 8.64 6.00; 0.72 6.55 7.28; -0.28 8.64 8.91; 0.72 6.56 10.41; -0.28 8.65 11.96; 0.74 6.56 13.47; -0.31 8.53 14.99; -2.29 2.38 6.00; 3.74 5.51 7.28; -2.30 2.38 8.91; 3.75 5.52 10.42; -2.29 2.39 11.98; 3.76 5.46 13.51; -2.24 2.28 15.00; 1.74 4.47 6.00; -2.30 7.60 7.28; 1.73 4.47 8.91; -2.31 7.59 10.41; 1.72 4.48 11.95; -2.33 7.68 13.49; 1.75 4.53 14.95"}, "run_times": ["structure search with the learned potential PET-MAD and D3 (179 atoms): 452 s on 16 vCPUs (AMD EPYC).", "r²SCAN+rVV10 relaxation of the stack in our DFT code (179 atoms): 1,420 s on 32 vCPUs (AMD EPYC).", "r²SCAN+rVV10 gating of the stack with frozen ions in our DFT code (179 atoms): 1,297 s on 32 vCPUs (AMD EPYC).", "r²SCAN+rVV10 gating of the stack with relaxed ions in our DFT code (179 atoms): 5,432 s on 60 vCPUs (Intel Xeon).", "r²SCAN+rVV10 dielectric response of the bulk crystal in our DFT code (24 atoms): 160 s on 16 vCPUs (AMD EPYC)."]}